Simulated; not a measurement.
{"material": "amorphous Hf₇₄Si₁₉Al₇ oxide", "nominal_atomic_percent": {"Al": 2.36, "Hf": 24.96, "O": 66.27, "Si": 6.41}, "how_its_cells_were_made": "The learned potential PET-MAD-S 1.6 cooled 6 melts of about 100 atoms (starting temperature 4100 to 4500 K) at 89 to 98 K/ps, with its pressure corrected to DFT's, to 45% of their starting temperature, and then to 300 K in a few ps. VASP, in r²SCAN+rVV10 without spin, then relaxed each glass's atoms and volume at 0 K. Springs kept the hot anions from pairing. So fast a quench leaves more disorder than a real glass has, and the composition may really crystallise or unmix.", "cell": "Number 4 of 6. One cell's values scatter about the glass's.", "atoms_in_the_cell": {"Al": 4, "Hf": 25, "O": 68, "Si": 6}, "structure": {"method": "A learned potential's quench, last relaxed in r²SCAN+rVV10 by our DFT code.", "cubic_cell_side_angstrom": 10.778, "positions_angstrom": {"Al": [[0.5, 3.66, 4.4], [1.99, 4.89, 10.06], [3.52, 6.85, 8.23], [7.43, 7.21, 4.28]], "Hf": [[9.74, 8.74, 6.55], [0.58, 9.32, 3.28], [9.46, 3.75, 10.16], [2.29, 10.39, 0.54], [7.49, 5.43, 2.07], [2.83, 1.93, 3.46], [5.52, 0.61, 6.08], [9.91, 1.06, 7.5], [0.01, 5.53, 7.67], [3.71, 7.43, 1.24], [6.79, 9.32, 1.02], [1.16, 8.2, 9.33], [4.82, 4.46, 6.36], [8.09, 10.37, 4.27], [7.26, 1.9, 1.45], [7.82, 3.19, 4.9], [4.97, 8.15, 6.12], [7.53, 6.17, 7.47], [0.21, 6.03, 1.4], [10.3, 6.41, 4.54], [7.02, 2.95, 8.09], [5.1, 4.18, 10.28], [2.33, 9.88, 6.36], [3.93, 9.85, 3.52], [10.0, 0.03, 10.72]], "O": [[5.78, 4.63, 8.27], [8.9, 4.74, 8.39], [0.22, 3.86, 0.88], [2.56, 8.34, 7.73], [3.44, 3.62, 2.69], [7.12, 1.31, 4.82], [5.67, 7.59, 0.48], [7.15, 6.43, 9.44], [2.81, 8.52, 10.53], [5.26, 4.48, 4.32], [1.97, 6.11, 8.72], [3.4, 8.53, 4.98], [1.92, 2.8, 5.09], [9.04, 10.19, 8.81], [8.47, 2.32, 6.89], [6.69, 8.98, 9.68], [5.2, 7.72, 8.16], [6.48, 6.84, 5.69], [8.7, 9.58, 0.72], [7.79, 8.41, 7.45], [7.11, 7.4, 2.56], [9.87, 10.56, 3.59], [2.5, 8.76, 2.33], [4.42, 6.23, 9.82], [0.43, 5.07, 3.32], [10.57, 7.45, 2.75], [3.27, 3.76, 10.19], [3.99, 6.25, 6.6], [1.02, 1.4, 0.44], [7.17, 0.16, 2.45], [2.15, 5.91, 0.78], [0.85, 10.13, 9.7], [8.65, 8.37, 4.71], [9.24, 6.45, 6.37], [7.42, 3.34, 10.36], [5.37, 2.28, 9.19], [9.57, 1.84, 9.4], [8.36, 5.67, 3.93], [5.99, 9.53, 4.82], [0.52, 5.03, 5.82], [3.13, 0.53, 2.13], [4.42, 9.94, 6.87], [0.44, 4.37, 9.3], [9.0, 5.33, 0.86], [7.15, 4.45, 6.36], [4.34, 0.95, 4.41], [0.43, 8.15, 5.19], [6.74, 0.2, 7.77], [0.43, 10.17, 7.03], [0.07, 7.26, 10.66], [9.67, 3.1, 4.65], [8.91, 10.57, 6.14], [0.44, 9.99, 1.42], [5.53, 4.92, 1.55], [7.45, 3.41, 2.77], [10.58, 7.53, 8.0], [3.83, 0.37, 10.26], [5.28, 2.36, 0.89], [6.51, 0.44, 0.02], [0.83, 2.37, 2.95], [4.93, 9.21, 1.98], [2.86, 1.03, 6.8], [1.95, 10.52, 4.36], [3.91, 6.32, 2.93], [0.64, 2.37, 7.29], [9.41, 1.86, 1.22], [5.62, 2.52, 6.61], [3.15, 3.67, 7.11]], "Si": [[4.48, 4.82, 2.92], [5.86, 7.37, 9.65], [5.12, 1.25, 10.42], [7.51, 9.7, 8.44], [0.24, 2.35, 1.47], [2.15, 2.46, 6.71]]}}, "density": {"method": "The volume that VASP's r²SCAN+rVV10 gave after the learned potential's quench.", "known_error": "It was 4% from the measured density (root mean square) in 45 oxide glasses and dense films.", "g_per_cm3": 7.73}, "thermal_conductivity": {"method": "Calculated by the harmonic theory of Allen and Feldman, in r²SCAN+rVV10 without spin, by our plane-wave PAW DFT code. That relaxed the cell's atoms again at its volume, to 0.003 eV/Å, and found its force constants by perturbation theory, at 500 eV and Γ. They were interpolated to 4×4×4 wavevectors, with the long-ranged forces of the Born charges. A mode's diffusivity sums its couplings to the others by the heat flux, and we gave that sum's delta function a Gaussian's standard deviation of 1.2 meV, which is four spacings of the lower half of the modes. The modes have Bose–Einstein statistics, and the structure is frozen at every temperature. Anharmonicity, the long free paths of sound waves, any electrons' heat and a film's interfaces are left out.", "known_error": "It usually reads low, and it failed its check on films. For about 55 bulk oxide glasses at room temperature, it gave a median 0.8 of the measured value, and 0.65 to 1.1 for eight in ten. About a quarter of those were measured as diffusivities, which we multiplied by our own heat capacities. For 19 oxide and nitride films the median was 0.8 too, but that range was 0.5 to 1.6, and it predicted the changes between one laboratory's films no better than assuming none. In–Zn and In–Ga–Zn oxides read 0.45 to 0.75, and no oxide of Hf or Zr could be checked. Other temperatures are nearly unchecked, and the cold values can be much lower still, as Si₃N₄'s was at 100 K.", "cautions": ["Some of these results are doubtful; see the notes after them."], "at_300_k_w_per_m_k": 0.773, "along_x_y_and_z_at_300_k_w_per_m_k": [0.745, 0.777, 0.796], "by_temperature_w_per_m_k": {"100 K": 0.381, "150 K": 0.522, "200 K": 0.631, "250 K": 0.713, "300 K": 0.773, "400 K": 0.85, "500 K": 0.894, "600 K": 0.921}, "notes_on_the_results": {"cautions": ["In this cell, some interpolated modes away from Γ are imaginary, and are left out."]}}, "dielectric_response": {"method": "Perturbation theory in r²SCAN+rVV10 by our DFT code, on a shifted 2×2×2 mesh, with the ions' part from the harmonic modes at Γ. One soft mode can dominate that part in a cell.", "known_error": "These weren't themselves checked against measurements. In 356 oxide cells both constants were a median 2% above those of a method in VASP, whose static constant erred by about 25% against measured oxides. That one was 1.6 to 1.8 times too high for five of nine films with much La or Zr, and only 0.4 to 0.6 of the four highest measured constants, those of Nb₂O₅, SrTa₂O₆, LaLuO₃ and a bismuth borate.", "electronic_dielectric_constant": 3.87, "static_dielectric_constant": 16.7, "mean_born_charges_e": {"Al": 3.04, "Hf": 4.86, "O": -2.28, "Si": 3.58}}, "run_times": ["r²SCAN+rVV10 relaxation, perturbation theory with a field and Allen–Feldman sums in our DFT code (103 atoms): 792 s on 16 vCPUs (AMD EPYC)."]}